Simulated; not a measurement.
{"step": "CNH* → CN* + H*", "face": "TiSi(210)", "about": "Part of a network of reactions for the thermal atomic layer deposition of TiSi on itself. The slab was cut from the crystal at rev-vdW-DF2's lattice (a = 6.520, b = 3.632, c = 4.994 Å), and is 8.2 Å thick, with its lowest 56% of atoms held and Si outermost. In rev-vdW-DF2 it had the lowest surface energy of 38 endings of 9 low-index faces that aren't polar, each in its smallest cell, at chemical potentials midway between those of the film's equilibria with its two neighbouring solids. In rev-vdW-DF2's tests of this slab with Cl, CO and an adatom, a finer k-mesh than the energies' moved an energy of adsorption by up to 0.005 eV (0.3%), a wider cell (where the site was the same) by 0.006 eV (0.4%), and more held layers by 0.03 eV (1.6%), where the percentages are of those energies' mean size.", "method": "Plane-wave PAW DFT in our DFT code. rev-vdW-DF2 made the structures and vibrations, from starts that learned potentials proposed, and r²SCAN+rVV10, optB88-vdW and RPBE are single points on those structures. optB88-vdW is close kin to rev-vdW-DF2, so their agreement shows little, and RPBE has no dispersion, so it binds large fragments too weakly. A star marks what is adsorbed. Each fragment is alone in its cell on a clean face, where a film that grows is crowded and rough. Energies are electronic, with no zero-point energy unless they say so. The slab is Ti32Si32, with its lowest 36 atoms held, in a cell of 0.97 nm² by 25 Å, with a dipole correction. Its k-mesh is 2×2 shifted for structures and 3×3 shifted for energies, which are extrapolated from a Gaussian smearing of 0.2 eV. Each energy had a search for lower electronic states. rev-vdW-DF2's also tested for a magnet, and the other methods have spin only where it found one. Wavenumbers are with the slab held still, so by the reduced mass the stretch of a bond to one of its atoms is too low, by up to about half where that atom is much the lighter. Reactants and products are each at their lowest found, and apart, from runs that aren't among those timed here. Atoms count as bonded within 1.22 times the sum of their covalent radii plus 0.1 Å, and hollows of different stacking aren't told apart.", "search": "The learned potential PET-MAD began 18 scans and 40 guesses with the bonds half made, and refined the lowest, which it also tried at 24 other places. Another learned potential climbed from 32 copies of the lowest tops. DFT tried 4 of the lowest paths, and a lower one may exist. Moves between sites and conformers are taken to be faster than the step. One calculator jumped between all these structures, which is the likely cause of any warning on its trajectory's energy.", "known_errors": ["Against 15 barriers of small molecules on Ru, Rh, Ir and NiAl, derived from measurements (three are those of functionals that match molecular beams, one of them RPBE), the mean absolute error was 0.41 eV (46% of the mean size) in rev-vdW-DF2, 0.50 (55%) in r²SCAN+rVV10, 0.35 (39%) in optB88-vdW and 0.16 (18%) in RPBE. On average rev-vdW-DF2 put the 7 from the gas 0.56 eV (77%) too low, the 5 splittings on the surface 0.29 eV (31%) too low and the 3 recombinations 0.28 eV (22%) too high. In rev-vdW-DF2, 29 differences between them of over 0.2 eV (0.87 on average) were 58% off, and 86% had the right sign. So rev-vdW-DF2 missed our pass mark (0.2 eV and 25%, with differences under 50% off and 85% right in sign). RPBE met it. Trends between faces are barely tested. No measured case had a halogen, a precursor or a large ligand, or was on Mo or a silicide.", "A random 162 steps were searched again on PET-MAD alone, about three times as hard and from another seed. In rev-vdW-DF2 its top was over 0.1 eV lower (about 14% of a typical barrier) in 24, and that much higher in 11. Only 10 of the lower ones were converged saddles that lead to the products, and those were at most 0.5 eV lower.", "As a test of the program alone, VASP made r²SCAN+rVV10 single points on the same structures for 1099 steps of smaller fragments without spin. Its barriers differed from our DFT code's by a mean 0.004 eV (0.6% of their mean size), and by at most 0.03."], "outcome": "The top is a saddle that was converged on DFT's forces, with a negative curvature along its mode. DFT relaxations from its two sides gave the structures before and after it. Those could stop at 0.05 eV/Å, so either may be a shelf and no true minimum.", "top_above_the_reactants_eV": {"rev-vdW-DF2": 1.05, "r²SCAN+rVV10": 1.07, "optB88-vdW": 1.04, "RPBE": 0.93, "range": "0.14 eV, 14% of their mean size (0.03 eV without RPBE)"}, "reaction_energy_eV": {"rev-vdW-DF2": -0.05, "r²SCAN+rVV10": -0.06, "optB88-vdW": -0.04, "RPBE": 0.04, "range": "0.10 eV, of values near zero (0.02 eV without RPBE)", "signs": "differ, but only by RPBE's"}, "rates": {"about": "By transition-state theory, at kT/h over the highest in free energy of the top and the two sides, with no tunnelling, diffusion or count of equivalent paths. Where two fragments meet, a constant is per site, and is to be multiplied by both coverages. The adsorbate's atoms vibrate harmonically on a rigid slab, with imaginary modes and those under 50 cm⁻¹ raised to that, which understates the entropy of what is loosely bound.", "°C": [200, 300, 400], "forward": {"rev-vdW-DF2_zero_point_change_to_the_top_eV": -0.21, "rev-vdW-DF2_prefactor_over_the_top_at_300_°C_per_s": "4.2e+13", "log10_rate_constant_per_s": {"rev-vdW-DF2": [4.5, 6.2, 7.4], "r²SCAN+rVV10": [4.4, 6.1, 7.3], "optB88-vdW": [4.7, 6.3, 7.5], "RPBE": [5.8, 7.3, 8.3], "range": [1.4, 1.2, 1.0], "range_without_RPBE": [0.3, 0.2, 0.2]}}, "backward": {"rev-vdW-DF2_zero_point_change_to_the_top_eV": -0.07, "rev-vdW-DF2_prefactor_over_the_top_at_300_°C_per_s": "4.2e+13", "log10_rate_constant_per_s": {"rev-vdW-DF2": [2.6, 4.7, 6.1], "r²SCAN+rVV10": [2.3, 4.3, 5.8], "optB88-vdW": [2.8, 4.8, 6.2], "RPBE": [4.9, 6.5, 7.6], "range": [2.6, 2.2, 1.8], "range_without_RPBE": [0.5, 0.5, 0.4]}}}, "in_rev-vdW-DF2": {"apart": {"CNH*": "C to 1 Si and 2 Ti; N to 2 Ti", "CN*": "C to 1 Si and 2 Ti; N to 1 Si and 2 Ti", "H*": "H to 1 Si and 2 Ti"}, "along_the_path": {"before": {"eV_against_the_top_on_the_structures_mesh": -0.82, "parting_N2–H3_Å": 1.02, "bonded": "C to 1 Si and 2 Ti; N to 1 Ti"}, "top": {"eV_against_the_top_on_the_structures_mesh": 0.0, "parting_N2–H3_Å": 1.44, "bonded": "C to 1 Si and 2 Ti; N to 1 Ti; H to 1 Ti"}, "after": {"eV_against_the_top_on_the_structures_mesh": -0.54, "parting_N2–H3_Å": 2.5, "bonded": "C to 2 Ti; N to 1 Ti; H to 1 Si and 2 Ti"}}, "at_the_top": {"bonds_to_the_slab_Å": {"C1–Ti(s)": [2.1, 2.25], "C1–Si(s)": [2.25], "N2–Ti(s)": [2.36], "H3–Ti(s)": [1.89]}, "own_bonds_Å": {"C1–N2": 1.23}, "bader_charge_e": -1.16, "bader_charges_e": {"C1": 0.06, "N2": -1.14, "H3": -0.07}, "work_function_eV": {"clean": 4.59, "with_it": 4.9}, "d_band_centre_of_the_bonded_atoms_when_clean_eV": 1.05, "largest_move_of_a_slab_atom_Å": 0.21, "wavenumbers_cm-1": "1188i 115 254 312 319 372 526 1360 1633", "structure_Å": "C1 0.00 0.00 0.96; N2 0.99 -0.42 1.56; H3 2.22 -0.62 0.83; Ti(s) 1.21 -0.83 -0.76; Ti(s) -1.61 0.48 -0.30; Si(s) 0.48 1.95 -0.06"}}, "run_times": ["a search for a fragment's poses with the learned potential PET-MAD (67 atoms): 140 s on 16 vCPUs (AMD EPYC).", "a search for a step's saddles with the learned potential PET-MAD (67 atoms): 354 s on 16 vCPUs (AMD EPYC).", "rev-vdW-DF2 search for a saddle and its ends in our DFT code, with the learned potential PET-MAD choosing the steps, 2 runs (67 atoms): 303 to 453 s each on 16 vCPUs (AMD EPYC).", "rev-vdW-DF2 relaxation of a slab in our DFT code (64 atoms): 52 s on 16 vCPUs (Intel Xeon).", "rev-vdW-DF2 single point on a slab in our DFT code, with a search for lower electronic states, 3 runs (64 to 67 atoms): 60 to 596 s each on 16 vCPUs (AMD EPYC, Intel Xeon).", "r²SCAN+rVV10 single point on a slab in our DFT code, with a search for lower electronic states, 2 runs (64 to 67 atoms): 99 to 346 s each on 16 vCPUs (AMD EPYC, Intel Xeon).", "optB88-vdW single point on a slab in our DFT code, with a search for lower electronic states, 2 runs (64 to 67 atoms): 46 to 72 s each on 16 vCPUs (AMD EPYC, Intel Xeon).", "RPBE single point on a slab in our DFT code, with a search for lower electronic states, 2 runs (64 to 67 atoms): 32 to 57 s each on 16 vCPUs (Intel Xeon).", "searches for saddles and their ends with a learned potential, and not DFT (67 atoms): 20 s on one shared H100.", "rev-vdW-DF2 force constants of an adsorbate by finite differences in our DFT code (67 atoms): 766 s on 16 vCPUs (Intel Xeon)."]}